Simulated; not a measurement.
{"formula": "K4NaU3O12", "space_group": "Im-3m", "property": "electric field gradients and quadrupole couplings", "method": {"name": "r²SCAN", "program": "dft", "known_error": "In our tests on 74 crystals, none a known magnet or with a U, 83 quadrupole couplings lay typically 10% from the measured ones, but small ones can be far off, and in four salts with nearly degenerate d orbitals Fe's Mössbauer splittings were mostly 1.6 to 3 times too large."}, "notes": ["The gradients are for atoms at rest. Vzz is the tensor's principal value of largest size. A coupling is the size of eQVzz/h, for the isotope's tabulated quadrupole moment Q (Stone, IAEA, INDC(NDS)-0833, 2021). A site's number counts its element's sites in the structure's order.", "Spin–orbit coupling is left out, which can move the gradients at and beside U. In our tests it moved some heavy elements' by next to nothing, and Bi's in Bi₂Se₃ by over half.", "The gradients are those of the magnetic state, whose order, uneven filling of the orbitals or slight distortion can give a site a gradient or an asymmetry that the structure's symmetry forbids. Where it makes a site's atoms differ, the largest is given. An NQR line leaves out the hyperfine field of that order, which would split it.", "The remaining notes are on the crystal's structure and ground state.", "Without a U, r²SCAN can turn an insulating oxide or halide with moments into a metal.", "r²SCAN can give a metal moments that are too large, or that the real one lacks, and can choose the wrong order."], "caution": "Some of these results are doubtful; see the notes after them.", "structure": {"cell": {"a": 8.639}, "sites": [["K", "8c", 0.25, 0.25, 0.25], ["Na", "2a", 0, 0, 0], ["U", "6b", 0, 0.5, 0.5], ["O", "12d", 0.25, 0, 0.5], ["O", "12e", 0.2801, 0, 0]], "relaxed_in": "r²SCAN", "starting_structure": "a calculated one from the Alexandria database"}, "values": {"sites": {"K": {"Vzz_1e21_V_per_m2": 0.11, "asymmetry": 0.0, "Vzz_axis": "along ⟨111⟩", "isotope": "39K", "quadrupole_coupling_size_MHz": 0.156, "highest_NQR_line_MHz": 0.078}, "Na": {"Vzz_1e21_V_per_m2": 0.0}, "U": {"Vzz_1e21_V_per_m2": null}, "O1": {"Vzz_1e21_V_per_m2": 1.14, "asymmetry": 0.0, "isotope": "17O", "quadrupole_coupling_size_MHz": 0.708, "highest_NQR_line_MHz": 0.213}, "O2": {"Vzz_1e21_V_per_m2": 3.28, "asymmetry": 0.0, "isotope": "17O", "quadrupole_coupling_size_MHz": 2.03, "highest_NQR_line_MHz": 0.609}}}, "ground_state": {"method": "r²SCAN", "program": "dft", "energy_above_hull_meV_per_atom": 24, "magnetic_order": "ferromagnetic", "kind_of_order_is_decided_in_this_method": false}, "notes_on_the_results": {"notes": ["In 10²¹ V/m², Vzz comes out as +83.2 (asymmetry 0.00) at U. That isn't given as a value, since the f shell may be partly filled, and this calculation can't be relied on for which of its orbitals are filled.", "Among the atoms of K, Vzz lies along 4 different directions.", "At O1 and O2, a coarser mesh of k-points may change the gradient by up to a quarter, or by 0.04 × 10²¹ V/m² where it is small.", "The remaining notes are on the crystal's structure and ground state.", "The magnetic order is undecided, since the lowest states are too close to rank with confidence.", "The ground state's Fermi level lies less than 0.1 eV below a gap of about 2.3 eV, with 1 hole between them for every 20 atoms. A functional without exact exchange, or a high symmetry, can spread out a carrier that the real crystal traps.", "The moments vanish in a run with spin–orbit coupling, so the magnetic order that is given may exist only without it."]}, "run_times": {"this_property": ["r²SCAN single point with electric field gradients, 2 runs (20 atoms, spin-polarised): 13 s (7×7×7 k-mesh) and 64 s (9×9×9 k-mesh) on 16 vCPUs."]}}